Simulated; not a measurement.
{"material": "NiSb", "family": "alloyed compounds of solder joints and wire bonds", "design": {"compound": "NiSb", "pad_additive": "none", "pad_percent": 10, "solder_additive": "none", "solder_percent": 40}, "formula": "NiSb", "started_from": "a measured structure of the plain compound (Acta Chemica Scandinavica 23, 2621, 1969; Crystallography Open Database 1538728)", "space_group_of_that_start": "P6_3/mmc", "method": "r²SCAN, at 0 K, with the cell and atoms relaxed and without spin–orbit coupling", "check_against_measurements": {"summary": "For plain compounds the change of volume passed its check against diffraction, where differences between two missed by 1.6 percentage points (root mean square, 106 crystals), or 2.1 for those of Fe and Co (19). So did an additive's effect on it in alloys without Fe or Co, missing by 0.8 in 10 series. The heat was compared with calorimetry on 52 crystals, and on 11 additions, whose effects it missed by 3.7 kJ for each mole of atoms, against a bar of 2.5, and the energy above rivals is unchecked.", "properties": {"change of volume": {"bar": "missed, with an error in an additive's effect of 1.01 percentage points in alloys with Fe or Co, the only ones that missed, against a bar of 1 and 1.7 for predicting no change", "least_change_taken_as_resolved": "2.2 percentage points"}, "heat of reaction": {"bar": "missed, with an error in a change of 11 kJ for each mole of atoms, against a bar of 8 and 27 for predicting no change", "least_change_taken_as_resolved": "11.1 kJ/mol of atoms"}}}, "warnings": "The compound is in the lowest of the ordered structures that were tried, which isn't always the one that is known, and it may form only when hot or under pressure. Most measured compounds of Cu, Ni, Fe and Co give out more heat than is calculated, so a positive heat needn't mean that one doesn't form. The rivals are the elements and a list of binary compounds, calculated in the same way, with no solid solutions or ternary compounds. Phonons aren't tested.", "volume_change_on_forming_from_the_solid_elements_percent": -18.71, "heat_of_formation_kJ_per_mole_of_atoms": -24.6, "energy_above_its_rivals_kJ_per_mole_of_atoms": -8.71, "rivals_lowest_mixture_by_shares_of_the_atoms": {"Ni5Sb2": 0.437, "NiSb2": 0.563}, "largest_move_of_an_atom_on_relaxing_angstrom": 0.0, "largest_strain_of_the_cells_shape_percent": 0.1, "passes_the_test_of_stability": true, "test_of_stability": "On relaxing, no atom moves by over 0.6 Å and the cell's shape strains by at most 12%. The crystal also lies at most 5 kJ for each mole of atoms above its rivals, or, if the compound without additives already lies above its own rivals, at most 5 kJ more than that.", "volume_cubic_angstrom_per_atom": 17.119, "density_g_per_cm3": 8.752, "structure_before_relaxing": {"cell_angstrom": [[3.935, 0.0, 0.0], [-1.9675, 3.4078, 0.0], [0.0, 0.0, 5.136]], "symbols": ["Ni", "Ni", "Sb", "Sb"], "fractional_positions": [[0.0, 0.0, 0.0], [0.0, 0.0, 0.5], [0.33333, 0.66667, 0.25], [0.66667, 0.33333, 0.75]]}, "structure_after_relaxing": {"cell_angstrom": [[3.9303, 0.0, 0.0], [-1.9651, 3.4037, 0.0], [0.0, 0.0, 5.1189]], "symbols": ["Ni", "Ni", "Sb", "Sb"], "fractional_positions": [[0.0, 0.0, 0.0], [0.0, 0.0, 0.5], [0.33333, 0.66667, 0.25], [0.66667, 0.33333, 0.75]]}, "unused_percentage": "Where the design's additive is \"none\", nothing is added, and the percentage beside it has no effect.", "run_times": ["r²SCAN relaxation of the cell, 2 runs (4 atoms): 38 to 134 s each on 4 vCPUs (Intel Xeon).", "r²SCAN bands in the DFT code (4 atoms): 10 s on 16 vCPUs (Intel Xeon)."]}